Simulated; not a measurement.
{"formula": "Rb2CaMnI6", "space_group": "R-3", "property": "effective masses", "method": {"name": "r²SCAN+U+rVV10 without spin–orbit coupling or phonons, as the bare bands' conductivity masses, averaged over each edge's carriers at 300 K", "program": "The DFT code and BoltzTraP2 26.3.1"}, "notes": ["A carrier's mass is the harmonic mean over directions.", "The distance to the next band is the least at one k-point, among the states within 0.1 eV of the edge.", "Spin–orbit coupling on its heavy atoms can change the masses markedly.", "The moments are held in their order, which a real crystal may have lost at 300 K. Another order, even of nearly the same energy, can halve or double a heavy mass.", "These masses can depend strongly on the U, and with the same U two codes differed by a quarter in one of our tests. Real carriers in such a crystal may hop as small polarons, which are left out.", "The remaining notes are on the crystal's structure and ground state.", "In our tests on five chlorides and bromides, the gap in r²SCAN with a U was up to 1.5 eV too narrow.", "With spin–orbit coupling a gap in r²SCAN+U+rVV10 is usually too narrow, so it needn't be nearer the real one than the gap without.", "r²SCAN+U+rVV10 can choose the wrong magnetic order, or give one to a crystal that really has none."], "caution": "Some of these results are doubtful; see the notes after them.", "values": {"electron_mass_mₑ": 3.9, "electron_masses_by_direction_mₑ": {"in the ab plane": 3.7, "along c": 4.5}, "electron_density_of_states_mass_mₑ": 2.5, "effective_density_of_conduction_states_at_300_K_per_cm3": 9.8e+19, "distance_to_the_next_conduction_band_of_its_spin_eV": 0.02, "hole_mass_mₑ": 2.7, "hole_masses_by_direction_mₑ": {"in the ab plane": 4.2, "along c": 1.6}, "hole_density_of_states_mass_mₑ": 5.8, "effective_density_of_valence_states_at_300_K_per_cm3": 3.5e+20, "distance_to_the_next_valence_band_of_its_spin_eV": 0.0}, "structure": {"cell": {"a": 8.417, "c": 19.867}, "sites": [["Rb", "6c", 0, 0, 0.2545], ["Ca", "3a", 0, 0, 0], ["Mn", "3b", 0, 0, 0.5], ["I", "18f", 0.0131, 0.4367, 0.2487]], "relaxed_in": "r²SCAN+U+rVV10 (U = 1.7 eV on Mn)", "starting_structure": "a calculated one from the Alexandria database"}, "ground_state": {"method": "r²SCAN+U+rVV10", "program": "dft", "energy_above_hull_meV_per_atom": 39, "magnetic_order": "antiferromagnetic"}, "notes_on_the_results": {"notes": ["The magnetic cell is twice as large as the crystal's primitive cell. That folds the bands, so the next band can be the same one, brought from another wavevector.", "The remaining notes are on the crystal's structure and ground state.", "The spins lie 8.2 Å or more apart and hardly couple, so they would be paramagnetic at all but the lowest temperatures.", "The ground state's band edges weren't searched for again with spin–orbit coupling, so its gap with that may be too wide."], "on_the_method": {"known_error": "We have no test on magnets or on bands as narrow as its electrons', whose masses depend strongly on the functional and the U, and whose real carriers often hop as small polarons."}}, "run_times": {"this_property": ["r²SCAN+U+rVV10 single point with band energies, 5 runs (20 atoms, 49 k-points, spin-polarised): from 33 s (bands at 15 k-points) to 7.1 min (bands at 320 k-points) on 16 vCPUs, summing to 22 min.", "BoltzTraP2, band interpolation and Boltzmann transport (20 atoms, 34 bands, 383 irreducible k-points): 11 s on 4 vCPUs (Intel Xeon).", "Together these used 5.8 vCPU-hours."]}}